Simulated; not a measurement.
{"formula": "LaB2O4Cl", "space_group": "P-1", "property": "lattice thermal conductivity", "of": {"temperature_K": 300}, "method": {"name": "the phonons' Boltzmann equation with three-phonon, four-phonon and isotope scattering, and wave-like tunnelling between branches, on forces from r²SCAN", "program": "The DFT code, phono3py 4.13 and FourPhonon 1.3, with our own scripts for the force constants", "known_error": "In our test of r²SCAN near 300 K on 44 crystals that are bonded in three dimensions, it lay typically 13% above single crystals' measured values and 50% above polycrystals', and one in ten was off by a factor of 2."}, "notes": ["The conductivity is a mean over directions, for the perfect lattice as it is at 0 K, whether or not that survives to this temperature.", "The force constants were fitted to the forces in 142 randomly displaced supercells, with Born charges found by perturbation theory with r²SCAN.", "The strongest bonds set the cubic forces' share, which says little of a loosely held atom.", "The carriers' medians are weighted by the heat that each mode carries, and that of the free path needn't be the product of the other two. These medians follow whichever modes still carry the heat, so more scattering can raise them.", "Branches are counted from the lowest at each wavevector.", "The phonons' mesh has 539 wavevectors, and a listed mode's share of the heat is that of all its equivalent wavevectors together. The modes nearest Γ also stand for the longer waves that the mesh misses, so their shares, and those of the lowest frequencies, depend on the mesh.", "Tunnelling between branches is in the conductivity, and is left out of the shares of the heat and of the medians.", "Wavevectors q are in the reciprocal axes of the conventional cell.", "The remaining notes are on the crystal's structure and ground state.", "The gap in r²SCAN is typically 20 to 30% too narrow, by our tests."], "caution": "Some of these results are doubtful; see the notes after them.", "structure": {"cell": {"a": 4.238, "b": 6.629, "c": 8.203, "alpha": 82.04, "beta": 89.29, "gamma": 72.12}, "sites": [["La", "2i", 0.2137, 0.0321, 0.2219], ["B", "2i", 0.1662, 0.3502, 0.8539], ["B", "2i", 0.4368, 0.4378, 0.1919], ["O", "2i", 0.0992, 0.4649, 0.1756], ["O", "2i", 0.1617, 0.1547, 0.9201], ["O", "2i", 0.366, 0.7626, 0.7926], ["O", "2i", 0.4773, 0.3752, 0.8199], ["Cl", "2i", 0.1479, 0.2028, 0.543]], "relaxed_in": "r²SCAN", "starting_structure": "a measured one from the Crystallography Open Database"}, "values": {"conductivity_W_per_m_K": 3.8, "conductivity_by_axis_W_per_m_K": null, "principal_conductivities_W_per_m_K": null, "isotopically_pure_conductivity_W_per_m_K": 4.0, "conductivity_in_100_nm_grains_W_per_m_K": 3.3, "frequency_below_which_heat_is_carried_in_100_nm_grains_cm-1": {"50%": 187, "90%": 790}, "percent_of_heat_by_the_lowest_three_branches_in_100_nm_grains": 35, "lattice_thermal_diffusivity_mm2_per_s": 1.9, "isochoric_heat_capacity_MJ_per_m3_K": 1.97, "heat_carriers": {"median_free_path_nm": 6.0, "median_speed_km_per_s": 3.4, "median_lifetime_ps": 1.9, "percent_of_heat_capacity_that_carries_half_the_heat": 4.6}, "frequency_below_which_heat_is_carried_cm-1": {"50%": 113, "90%": 784}, "percent_of_heat_by_frequency_cm-1": {"0 to 100": 48, "100 to 200": 9, "200 to 300": 4, "300 to 400": 3, "400 to 500": 8, "500 to 600": 8, "600 to 700": 8, "700 to 800": 4, "800 to 900": 4, "over 900": 5}, "percent_of_heat_by_branch": {"1": 16, "2": 14, "3": 13, "4": 4, "5": 2, "6": 2, "7 to 48": 50}, "modes_that_carry_the_most_heat": [{"branch": 3, "at": "q = (0, 0, 1/7)", "equivalent_wavevectors": 2, "frequency_cm-1": 30, "speed_km_per_s": 4.9, "lifetime_ps": 26, "percent_of_heat": 1.8}, {"branch": 3, "at": "q = (0, 1/7, 0)", "equivalent_wavevectors": 2, "frequency_cm-1": 50, "speed_km_per_s": 6.1, "lifetime_ps": 11, "percent_of_heat": 1.7}, {"branch": 1, "at": "q = (0, 0, 1/7)", "equivalent_wavevectors": 2, "frequency_cm-1": 12, "speed_km_per_s": 2.8, "lifetime_ps": 69, "percent_of_heat": 1.5}, {"branch": 3, "at": "q = (0, 1/7, 1/7)", "equivalent_wavevectors": 2, "frequency_cm-1": 48, "speed_km_per_s": 5.5, "lifetime_ps": 11, "percent_of_heat": 1.1}, {"branch": 3, "at": "q = (0, 1/7, −1/7)", "equivalent_wavevectors": 2, "frequency_cm-1": 57, "speed_km_per_s": 5.9, "lifetime_ps": 9.8, "percent_of_heat": 1.0}, {"branch": 2, "at": "q = (1/11, 1/7, 0)", "equivalent_wavevectors": 2, "frequency_cm-1": 36, "speed_km_per_s": 3.8, "lifetime_ps": 17, "percent_of_heat": 1.0}, {"branch": 2, "at": "q = (1/11, 0, 0)", "equivalent_wavevectors": 2, "frequency_cm-1": 30, "speed_km_per_s": 4.0, "lifetime_ps": 13, "percent_of_heat": 0.8}, {"branch": 3, "at": "q = (1/11, 0, 0)", "equivalent_wavevectors": 2, "frequency_cm-1": 51, "speed_km_per_s": 5.5, "lifetime_ps": 6.6, "percent_of_heat": 0.8}], "heat_capacity_weighted_anharmonic_linewidth_percent_of_frequency": 2.5, "cubic_forces_at_classical_thermal_displacements_percent_of_harmonic": 13, "four_phonon_percent_of_heat_carrying_phonons_scattering": 11, "tunnelling_percent_of_conductivity": 7}, "ground_state": {"method": "r²SCAN", "program": "dft", "energy_above_hull_meV_per_atom": 0, "magnetic_order": "none"}, "notes_on_the_results": {"notes": ["The direction of the lowest principal value lies 14° from c.", "The values by direction aren't settled, since the mesh of phonons is too coarse for them.", "The conductivity would be 13% higher without four-phonon scattering, and 2% lower in the relaxation-time approximation.", "Our own correction for the longest sound waves, which phono3py's mesh samples poorly, gives 8% of the conductivity.", "The grains' walls are taken to scatter every phonon. The conductivity in grains includes 0.27 W/(m K) of tunnelling, which was calculated again with the walls' scattering added to the modes' widths.", "Tunnelling isn't calculated again for the mean values without four-phonon scattering and with one isotope of each element, but is held at 0.27 W/(m K).", "By the fitted force constants, the lowest optical mode at Γ is 68 cm⁻¹, with 74% of its kinetic energy on La and 18% on O; and the lowest mode of the waves that double the cell, at q = (0, 0, 1/2), is 33 cm⁻¹, with 62% of its kinetic energy on La and 28% on O. Under 40 cm⁻¹ the fit can be off by tens of cm⁻¹, and can hide a weak instability. A mode can be low because its atoms are heavy, so these shares needn't show which atom is held most loosely.", "A separate calculation of its harmonic spectrum, by frozen waves, found no imaginary mode at its own wavevectors."]}, "run_times": {"this_property": ["Drawing of randomly displaced supercells: 3 s on 4 vCPUs (Intel Xeon).", "r²SCAN single point, 66 runs: from 10 s (48 atoms, 4 k-points) to 20 s (64 atoms, 4 k-points) on 4 vCPUs (AMD EPYC), summing to 18 min.", "r²SCAN single point, 80 runs: from 7 s (80 atoms, 4 k-points) to 17 s (80 atoms, 2×2×2 k-mesh) on 16 vCPUs (AMD EPYC), summing to 14 min.", "r²SCAN DFPT permittivity and Born charges with their ground state (16 atoms, 48 k-points, further k-points of its own for the field's response): 9 s on 16 vCPUs (AMD EPYC).", "phono3py and FourPhonon, phonon Boltzmann transport with three-phonon scattering and randomly sampled four-phonon processes, after a fit of force constants to given forces (16 atoms, 539 three-phonon q-points): 14 min on 16 vCPUs (AMD EPYC).", "Together these used 8.5 vCPU-hours."]}}